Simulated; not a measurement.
{"material": "amorphous Al₂Zr₂O₇ on GaN", "family": "amorphous insulators on GaN and silicon carbide", "design": {"channel": "GaN", "host": "Zr", "guest": "Al", "share": 0.5, "nitrogen": 0}, "what": "one cell of amorphous Al₂Zr₂O₇", "formula": "Al20Zr20O70", "method": "Quenched from the melt with the learned potential PET-MAD, which also gave the vibrations, and relaxed with its cell in r²SCAN (our DFT code). The gap with vibrations is from one snapshot, so its difference from the gap at rest is noisy. A gap is at Γ. It passes over one filled level for every 20 anions, and up to as many empty ones that are spread over fewer than ten atoms. The optical permittivity is from r²SCAN in VASP.", "check_against_measurements": {"summary": "Barriers for holes were compared with 18 photoemission values from three groups, mostly of simple oxides on GaN. A change of insulator within one group's values was 0.63 eV off, against 1.03 eV for predicting no change, but among the metal oxides alone it was hardly better than predicting no change. Barriers for electrons failed the same check (1.6 eV off, no better than no change), and oxynitrides, the interface's own dipole and the other properties are unchecked.", "properties": {"barrier for holes": {"bar": "missed, with an error in a change of 0.63 eV, where 0.5 was allowed and predicting no change gives 1.03", "least_change_taken_as_resolved": "0.65 eV"}}, "failed": {"barrier for electrons": "an error in a change of 1.63 eV, against a bar of 0.50 and 1.60 for predicting no change"}}, "known_limit": "Against 12 measured cases on GaN and SiC, ten of this method's conduction edges were within about 0.8 eV, as often high as low. MgO's was about 3 eV too low, and that of an oxide of Al and Ti 1.5 eV too high. So a change in the barrier for electrons between insulators was no better than predicting none.", "caveats": ["By our own rule, a cell is partly crystallised if its cations' strongest Bragg peak is over half a perfect crystal's. Glassy ones have 0.15 to 0.4 of it, and some lie between.", "The hybrid's gaps of these glasses can miss those of real films by about 2 eV either way. Silica's is 9.9 eV against a measured 8.9 (Afanas'ev and Stesmans, 2000), and MgO's barriers on GaN are 2.3 eV for holes and 0.1 for electrons, against a measured 1.2 and 2.8 (Supardan and colleagues, 2019)."], "quench_ps": 13.8, "partly_crystallised": false, "density_g_cm3": 4.163, "optical_permittivity_zz": 3.612, "gap_ev": {"r2scan": 4.289, "hse06": 5.397, "dielectric_dependent_pbe0": 6.432, "dielectric_dependent_pbe0_with_vibrations": 6.306}, "cations": {"Al": {"anions_around": 4.35, "median_bond_angstrom": 1.788}, "Zr": {"anions_around": 6.25, "median_bond_angstrom": 2.123}}, "largest_force_left_ev_angstrom": 0.035, "structure_from_learned_potential": {"lattice_angstrom": [[11.213, 0.0, 0.0], [0.0, 11.213, 0.0], [0.0, 0.0, 11.213]], "sites_fractional": [["O", 0.8778, 0.0915, 0.8315], ["Zr", 0.0266, 0.0406, 0.7523], ["O", 0.7845, 0.2361, 0.6515], ["O", 0.5164, 0.6219, 0.8294], ["O", 0.3566, 0.3633, 0.0039], ["Zr", 0.2522, 0.2144, 0.946], ["Zr", 0.8086, 0.0256, 0.9975], ["Zr", 0.1825, 0.2918, 0.2304], ["Zr", 0.7287, 0.2228, 0.8206], ["O", 0.1342, 0.1775, 0.6408], ["Al", 0.4972, 0.159, 0.722], ["O", 0.0881, 0.7477, 0.4835], ["O", 0.8674, 0.6882, 0.1335], ["O", 0.2408, 0.704, 0.1647], ["O", 0.6542, 0.6209, 0.2502], ["O", 0.2867, 0.8549, 0.4939], ["Al", 0.8474, 0.1401, 0.5421], ["O", 0.7917, 0.3898, 0.2285], ["O", 0.0018, 0.3123, 0.2526], ["O", 0.3087, 0.6843, 0.9248], ["Al", 0.7722, 0.7576, 0.0146], ["Al", 0.3912, 0.731, 0.7962], ["Al", 0.4836, 0.2394, 0.2833], ["O", 0.4292, 0.7235, 0.3052], ["O", 0.4666, 0.5851, 0.1064], ["O", 0.2942, 0.6003, 0.4968], ["O", 0.9536, 0.0383, 0.5914], ["Al", 0.5773, 0.0706, 0.4937], ["O", 0.1491, 0.0661, 0.9025], ["O", 0.5834, 0.9102, 0.4469], ["Zr", 0.3033, 0.4334, 0.4365], ["Al", 0.9599, 0.8162, 0.1399], ["O", 0.1425, 0.3495, 0.4223], ["O", 0.4842, 0.8624, 0.1574], ["O", 0.1257, 0.0984, 0.3954], ["Zr", 0.7052, 0.0057, 0.2663], ["O", 0.7702, 0.8298, 0.3436], ["Al", 0.7793, 0.489, 0.9326], ["O", 0.6205, 0.6893, 0.4913], ["O", 0.502, 0.0178, 0.6298], ["Al", 0.9582, 0.6613, 0.4895], ["O", 0.9384, 0.2556, 0.4815], ["O", 0.3489, 0.1768, 0.77], ["O", 0.5402, 0.3737, 0.3593], ["Zr", 0.1416, 0.9245, 0.3909], ["Al", 0.3321, 0.8267, 0.1887], ["Al", 0.0898, 0.2122, 0.4939], ["Al", 0.2223, 0.7238, 0.5638], ["O", 0.7456, 0.4049, 0.8073], ["O", 0.6216, 0.7328, 0.0441], ["O", 0.6376, 0.0164, 0.081], ["Zr", 0.598, 0.6145, 0.6576], ["O", 0.4214, 0.1336, 0.9948], ["Al", 0.6036, 0.3545, 0.5059], ["Zr", 0.9096, 0.411, 0.3794], ["O", 0.9673, 0.5083, 0.5357], ["O", 0.8997, 0.4163, 0.9983], ["O", 0.2434, 0.4585, 0.2291], ["O", 0.6884, 0.8331, 0.6732], ["O", 0.0547, 0.8329, 0.0156], ["O", 0.7551, 0.3971, 0.4772], ["O", 0.8975, 0.6043, 0.3535], ["O", 0.9712, 0.0887, 0.0648], ["Zr", 0.2806, 0.5625, 0.0792], ["Al", 0.7203, 0.8177, 0.5031], ["O", 0.5424, 0.2907, 0.1437], ["O", 0.1963, 0.3422, 0.8212], ["O", 0.9747, 0.3656, 0.7519], ["O", 0.8072, 0.1292, 0.2186], ["O", 0.5528, 0.2706, 0.8445], ["Zr", 0.631, 0.4437, 0.2032], ["O", 0.3187, 0.3513, 0.5834], ["Al", 0.7937, 0.6887, 0.2755], ["Zr", 0.1284, 0.7279, 0.8744], ["O", 0.7764, 0.5924, 0.6788], ["O", 0.0158, 0.8609, 0.7719], ["Zr", 0.9096, 0.2596, 0.1069], ["O", 0.5555, 0.2172, 0.5703], ["O", 0.0985, 0.3103, 0.0339], ["O", 0.8197, 0.8934, 0.1221], ["O", 0.8649, 0.7658, 0.5602], ["Zr", 0.8588, 0.7507, 0.7533], ["O", 0.2368, 0.739, 0.7212], ["O", 0.1252, 0.5706, 0.9821], ["Al", 0.5585, 0.6039, 0.9761], ["O", 0.0368, 0.8982, 0.2438], ["Zr", 0.4573, 0.7851, 0.4675], ["O", 0.3018, 0.9145, 0.0421], ["O", 0.7371, 0.0664, 0.4628], ["O", 0.7674, 0.2118, 0.9963], ["O", 0.7985, 0.8642, 0.8976], ["O", 0.6478, 0.4783, 0.0189], ["Zr", 0.4788, 0.9645, 0.0033], ["Al", 0.49, 0.2791, 0.9922], ["Zr", 0.8472, 0.4225, 0.6504], ["Al", 0.2503, 0.2689, 0.6928], ["O", 0.0009, 0.6276, 0.7975], ["Al", 0.578, 0.927, 0.7349], ["O", 0.2211, 0.1484, 0.1251], ["O", 0.5498, 0.4623, 0.6003], ["O", 0.4748, 0.8688, 0.8434], ["O", 0.7875, 0.642, 0.9049], ["O", 0.3372, 0.2641, 0.3232], ["Zr", 0.1437, 0.9904, 0.0893], ["Al", 0.5367, 0.7119, 0.1856], ["O", 0.2573, 0.9401, 0.2628], ["O", 0.551, 0.1097, 0.3344], ["Zr", 0.0539, 0.4301, 0.8948], ["O", 0.6205, 0.0619, 0.8119], ["O", 0.4541, 0.737, 0.6458]]}, "structure_after_r2scan": {"lattice_angstrom": [[11.5, 0.07, 0.114], [0.07, 10.867, 0.069], [0.114, 0.069, 11.122]], "sites_fractional": [["O", 0.8759, 0.0886, 0.8228], ["Zr", 0.0343, 0.0434, 0.7584], ["O", 0.7761, 0.2303, 0.6464], ["O", 0.5219, 0.625, 0.8308], ["O", 0.3484, 0.37, 0.0011], ["Zr", 0.2425, 0.2201, 0.9424], ["Zr", 0.8212, 0.0297, 0.0021], ["Zr", 0.1884, 0.2554, 0.2697], ["Zr", 0.7253, 0.2197, 0.8202], ["O", 0.1455, 0.1686, 0.6466], ["Al", 0.4961, 0.1916, 0.7334], ["O", 0.0885, 0.7457, 0.4886], ["O", 0.8596, 0.6805, 0.1347], ["O", 0.2424, 0.6916, 0.1744], ["O", 0.6498, 0.6246, 0.2594], ["O", 0.2801, 0.8583, 0.4934], ["Al", 0.8458, 0.1285, 0.5463], ["O", 0.7955, 0.3924, 0.218], ["O", 0.0114, 0.3207, 0.2469], ["O", 0.3113, 0.6752, 0.9265], ["Al", 0.769, 0.7571, 0.0172], ["Al", 0.3904, 0.7265, 0.7949], ["Al", 0.4889, 0.2468, 0.2914], ["O", 0.4271, 0.7317, 0.3177], ["O", 0.4658, 0.5837, 0.1126], ["O", 0.2766, 0.5882, 0.5054], ["O", 0.9765, 0.0514, 0.5788], ["Al", 0.582, 0.0728, 0.4876], ["O", 0.1524, 0.0611, 0.8972], ["O", 0.5541, 0.9505, 0.3758], ["Zr", 0.3061, 0.4307, 0.4367], ["Al", 0.9553, 0.8078, 0.1429], ["O", 0.1522, 0.3307, 0.4455], ["O", 0.472, 0.8604, 0.1523], ["O", 0.1201, 0.1039, 0.385], ["Zr", 0.6966, 0.0048, 0.25], ["O", 0.7686, 0.8415, 0.3444], ["Al", 0.7766, 0.487, 0.9316], ["O", 0.6264, 0.7346, 0.4979], ["O", 0.5075, 0.9739, 0.5938], ["Al", 0.958, 0.6627, 0.4907], ["O", 0.9292, 0.2531, 0.4774], ["O", 0.3507, 0.1784, 0.7727], ["O", 0.5193, 0.3932, 0.3648], ["Zr", 0.1341, 0.9183, 0.3934], ["Al", 0.3291, 0.8175, 0.1989], ["Al", 0.0735, 0.1945, 0.5096], ["Al", 0.2227, 0.7235, 0.5672], ["O", 0.7454, 0.4029, 0.8053], ["O", 0.6207, 0.736, 0.0484], ["O", 0.6342, 0.0159, 0.074], ["Zr", 0.6078, 0.6316, 0.6586], ["O", 0.4128, 0.1361, 0.0015], ["Al", 0.5993, 0.3555, 0.502], ["Zr", 0.904, 0.4111, 0.3694], ["O", 0.9627, 0.5027, 0.5286], ["O", 0.9015, 0.4262, 0.9919], ["O", 0.2537, 0.4307, 0.2412], ["O", 0.6939, 0.8321, 0.6918], ["O", 0.0529, 0.8242, 0.0195], ["O", 0.7477, 0.3941, 0.4615], ["O", 0.8923, 0.613, 0.3558], ["O", 0.9772, 0.0806, 0.0603], ["Zr", 0.2804, 0.5453, 0.0849], ["Al", 0.7426, 0.8459, 0.5112], ["O", 0.536, 0.2979, 0.1461], ["O", 0.1972, 0.351, 0.8075], ["O", 0.9667, 0.3562, 0.7393], ["O", 0.8107, 0.1258, 0.2056], ["O", 0.5513, 0.2847, 0.8555], ["Zr", 0.6348, 0.4447, 0.2063], ["O", 0.3452, 0.3437, 0.5826], ["Al", 0.7858, 0.6944, 0.2799], ["Zr", 0.1356, 0.7213, 0.8813], ["O", 0.7847, 0.5963, 0.6732], ["O", 0.0202, 0.8619, 0.7717], ["Zr", 0.9217, 0.2677, 0.1006], ["O", 0.5535, 0.2139, 0.5787], ["O", 0.0802, 0.2963, 1.0], ["O", 0.8165, 0.8897, 0.1252], ["O", 0.8751, 0.7794, 0.5641], ["Zr", 0.8642, 0.7531, 0.759], ["O", 0.239, 0.7395, 0.7249], ["O", 0.1322, 0.5589, 0.9847], ["Al", 0.556, 0.6071, 0.9802], ["O", 0.0317, 0.884, 0.2501], ["Zr", 0.4628, 0.8224, 0.4719], ["O", 0.297, 0.909, 0.0373], ["O", 0.7375, 0.0211, 0.5052], ["O", 0.7771, 0.2173, 0.9904], ["O", 0.8095, 0.8669, 0.903], ["O", 0.6497, 0.4813, 0.0229], ["Zr", 0.4717, 0.9631, 0.0008], ["Al", 0.4791, 0.2835, 0.9989], ["Zr", 0.84, 0.4179, 0.64], ["Al", 0.2567, 0.2691, 0.6843], ["O", 0.0075, 0.6226, 0.8016], ["Al", 0.5717, 0.9261, 0.7284], ["O", 0.2061, 0.1505, 0.1216], ["O", 0.5749, 0.4701, 0.605], ["O", 0.4693, 0.8705, 0.8396], ["O", 0.7851, 0.6437, 0.9016], ["O", 0.3485, 0.2241, 0.3341], ["Zr", 0.1437, 0.9805, 0.0895], ["Al", 0.5311, 0.7123, 0.1941], ["O", 0.2456, 0.9372, 0.2595], ["O", 0.6058, 0.164, 0.3498], ["Zr", 0.0476, 0.4342, 0.8746], ["O", 0.6005, 0.0731, 0.7892], ["O", 0.4502, 0.7327, 0.6421]]}, "run_times": ["r²SCAN and HSE06 on the channel's crystal in our DFT code (4 atoms): 11 s on 16 vCPUs (Intel Xeon).", "melt, quench and vibrations of the glass with PET-MAD, 6 runs (110 atoms): 1,083 to 4,447 s each on 4 vCPUs (AMD EPYC, Intel Xeon).", "r²SCAN relaxation of the glass in our DFT code, 6 runs (110 atoms): 102 to 348 s each on 16 vCPUs (AMD EPYC, Intel Xeon).", "levels of the glass in our DFT code, once with HSE06 and twice with dielectric-dependent PBE0, 6 runs (110 atoms): 188 to 1,112 s each on 16 vCPUs (AMD EPYC, Intel Xeon).", "melt and quench of the insulator on the channel with PET-MAD, 10 runs (287 atoms): 659 to 1,828 s each on 16 vCPUs (AMD EPYC, Intel Xeon).", "r²SCAN relaxation of the stack in our DFT code, 10 runs (377 atoms): 297 to 1,353 s each on 16 vCPUs (AMD EPYC, Intel Xeon)."]}